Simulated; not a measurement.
{"formula": "CsCdInTe3", "space_group": "C2/c", "property": "relaxed structure and ground state", "method": {"name": "SCAN", "program": "VASP 6.6.1", "in_general": "The crystal is relaxed with density functional theory in VASP, a plane-wave PAW code, using SCAN, a meta-GGA functional, with spin. DFT starts from a learned potential's guess (PET-MAD or PET-OMat) where that lies near the starting structure, and from the starting structure too where the guess goes far. A few collinear magnetic orders are tried wherever a moment survives, and the relaxation keeps the starting symmetry unless such an order lowers it. All this is at 0 K, for perfectly ordered crystals, without zero-point energy, spin–orbit coupling, a Hubbard U or long-range dispersion forces. VASP gives the energies, forces and stresses, and our own optimiser moves the atoms and the cell, with the stress corrected for the finite cutoff.", "caveats": ["Spin–orbit coupling, which is left out, may narrow this gap. In our tests on 257 tellurides, pooled over methods from PBE and r²SCAN to hybrids and G₀W₀, it took 0.2 eV off the gap in the median, and up to 0.6."]}, "structure": {"cell": {"a": 12.668, "b": 12.675, "c": 24.652, "beta": 97.45}, "sites": [["Cs", "8f", 0.0811, 0.3129, 0.0773], ["Cs", "8f", 0.1679, 0.0636, 0.4226], ["Cd", "4e", 0, 0.4404, 0.25], ["Cd", "4e", 0, 0.9357, 0.25], ["Cd", "8f", 0.2475, 0.3119, 0.7499], ["In", "8f", 0.0325, 0.3118, 0.878], ["In", "8f", 0.2177, 0.0617, 0.6223], ["Te", "8f", 0.0748, 0.1866, 0.5521], ["Te", "8f", 0.0982, 0.0724, 0.1804], ["Te", "8f", 0.1167, 0.4463, 0.6799], ["Te", "8f", 0.1335, 0.304, 0.3197], ["Te", "8f", 0.1523, 0.1773, 0.82], ["Te", "8f", 0.1752, 0.4367, 0.948]], "relaxed_in": "SCAN", "starting_structure": "a measured one from the Crystallography Open Database", "before_relaxation": {"space_group": "C2/c", "cell": {"a": 12.523, "b": 12.517, "c": 24.441, "beta": 97.38}, "sites": [["Cs", "8f", 0.0813, 0.3122, 0.0762], ["Cs", "8f", 0.1681, 0.0627, 0.4238], ["Cd", "4e", 0, 0.4395, 0.25], ["Cd", "4e", 0, 0.9357, 0.25], ["Cd", "8f", 0.2478, 0.3127, 0.75], ["In", "8f", 0.0321, 0.3124, 0.8782], ["In", "8f", 0.218, 0.0625, 0.6221], ["Te", "8f", 0.0756, 0.1875, 0.552], ["Te", "8f", 0.0979, 0.0718, 0.1795], ["Te", "8f", 0.1172, 0.4477, 0.6793], ["Te", "8f", 0.1331, 0.3033, 0.3205], ["Te", "8f", 0.1525, 0.1774, 0.8206], ["Te", "8f", 0.1746, 0.4374, 0.9479]]}}, "values": {"volume_Å3_per_atom": 40.89, "density_g_per_cm3": 5.03, "formation_energy_eV_per_atom": -0.744, "band_gap_eV": 1.56, "least_direct_gap_eV": 1.56, "magnetic_order": "none"}, "measured": ["Measured at an unlisted temperature: a = 12.523 Å, b = 12.517 Å, c = 24.441 Å and β = 97.38° (Li et al., Chemistry of Materials, 2013; COD 4001777). The relaxed volume is 3.3% larger. In the measured cell, the relaxed fractional coordinates put every atom within 0.04 Å of its measured place."], "notes_on_the_results": {"notes": ["Relaxed CsCdInTe₃: space group C2/c, 48 atoms in the primitive cell, 40.89 Å³ per atom, 5.03 g/cm³", "Neighbours: Cs1 and Cs2 have 8 Te (6 at 3.87 to 3.96 and 2 at 4.51 to 4.53 Å) and 2 Cs at 4.46 to 4.50 Å. Cd1, Cd2 and Cd3 have 4 Te at 2.81 to 2.84 Å [CdTe₄ tetrahedron, angles 105 to 119°]. In1 and In2 have 4 Te at 2.79 to 2.82 Å [InTe₄ tetrahedron, angles 105 to 119°]. Te1 and Te6 have 2 In at 2.82 Å (105° apart) and 4 Cs (2 at 3.87 to 3.88 and 2 at 4.51 to 4.53 Å). Te2, Te3, Te4 and Te5 have 1 In at 2.79 to 2.80 Å, 2 Cd at 2.81 to 2.84 Å and 2 Cs at 3.95 to 3.96 Å.", "Formation energy: −0.744 eV per atom, from bcc Cs (space group Im-3m), hcp Cd (space group P6_3/mmc), tetragonal In (space group I4/mmm) and trigonal Te (space group P3_121).", "Magnetism: no moments survive from a start with parallel spins.", "Band gap (SCAN): 1.56 eV, direct, at Γ. Spin–orbit coupling, which is left out, may narrow this gap. In our tests on 257 tellurides, pooled over methods from PBE and r²SCAN to hybrids and G₀W₀, it took 0.2 eV off the gap in the median, and up to 0.6."]}, "run_times": {"this_calculation": ["The learned potential PET-MAD, first guess at the structure, which DFT may not use (48 atoms): 14 s on 4 vCPUs (AMD EPYC).", "VASP, SCAN single point (48 atoms, 4 k-points, spin-polarised, light settings): 24 min on 16 vCPUs (AMD EPYC).", "The learned potential PET-OMat, finite-difference Hessian to precondition DFT's relaxation, 2 runs (48 atoms): 16 to 21 s each on 4 vCPUs (AMD EPYC).", "VASP, SCAN relaxation, 2 runs (48 atoms, 5 steps): 62 min (4 k-points) and 94 min (15 k-points) on 32 vCPUs (AMD EPYC).", "VASP, SCAN single point with band energies (48 atoms, 9 k-points, bands at 38 k-points): 2.5 h on 16 vCPUs (AMD EPYC).", "Together these used 129 vCPU-hours."]}}